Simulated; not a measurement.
{"formula": "Fe4NiPd2Pt2", "space_group": "C2/m", "property": "relaxed structure and formation energy", "method": {"name": "r²SCAN", "program": "dft", "known_error": "On magnetic metals in our tests, it missed measured formation enthalpies by 0.08 eV per atom and volumes by 2% on average. Its competing phases and elements may have used any of our builds. Put on one zero, their energies agreed within 0.13 meV per atom in nine of ten, but about one magnetic run in fifty ended in another state."}, "notes": ["A learned potential took the relaxation's first steps, and DFT finished it. No distortion of lower symmetry was looked for, except any that an order of spins or orbitals brings, so the crystal may be unstable against one.", "The values with spin–orbit coupling rest on a further run, with no atom moved and the spins started along c. All the others leave it out.", "The hull is built from a list of measured and predicted phases of these elements, in the same method. Most of those were relaxed by a learned potential and then loosely by DFT, which in a few left the potential's cell as it was.", "In our tests the cohesive energies of 22 transition metals missed by 0.4 eV per atom on average, and a compound carries its elements' errors in proportion.", "The states at the Fermi level are averaged over about 0.1 eV.", "A label such as Fe1 counts that element's sites, in the structure's order.", "Our list of phases has no other structure of this formula, so none was compared.", "r²SCAN puts the magnetic metals Cr, Fe and Co too low in energy beside many of their compounds, so one that has been made can seem unstable, most of all where that element is among its competing phases. In our tests, the formation energies of CoSb, Co₂P, Zr₂Co, HfCo₂, FeGe, FeSi and Cr₃Si lay about 0.1 to 0.2 eV per atom above measured ones, but those of Pt's alloys with Cr or Fe (CrPt₃, FePt, FePt₃ and Fe₃Pt) lay about as far below.", "r²SCAN can give a metal moments that are too large, or that the real one lacks, and can choose the wrong order."], "values": {"formation_energy_eV_per_atom": -0.174, "energy_above_hull_meV_per_atom": 65, "cohesive_energy_eV_per_atom": 4.94, "band_gap_eV": 0.0, "states_at_fermi_level_per_eV_per_atom": 0.6, "unenhanced_sommerfeld_coefficient_mJ_per_K2_per_mol_of_atoms": 1.42, "density_g_per_cm3": 12.11, "volume_Å3_per_atom": 13.49, "magnetic_order": "ferromagnetic", "kind_of_order_is_decided_in_this_method": true, "net_moment_μB_per_formula_unit": 14.72, "formation_energy_with_spin_orbit_eV_per_atom": -0.168, "band_gap_with_spin_orbit_eV": 0.0, "states_at_fermi_level_with_spin_orbit_per_eV_per_atom": 0.62, "dimensions_of_bonding": 3, "is_polar": false, "nearest_neighbours_Å": {"Ni–Pd": 2.58, "Fe–Pd": 2.6, "Fe–Pt": 2.62}, "neighbours": {"Fe1": "3 Pd (2 at 2.60 and 1 at 2.84 Å), 3 Pt (2 at 2.62 and 1 at 2.71 Å), 5 Fe (2 at 2.63, 2 at 2.67 and 1 at 2.78 Å) and 1 Ni at 2.72 Å [cuboctahedron]", "Fe2": "2 Pd at 2.60 and 2.66 Å, 2 Ni at 2.60 Å, 4 Fe (2 at 2.63, 1 at 2.78 and 1 at 2.86 Å) and 4 Pt (2 at 2.65 and 2 at 2.66 Å) [cuboctahedron]", "Ni": "4 Pd at 2.58 Å, 6 Fe (4 at 2.60 and 2 at 2.72 Å) and 2 Pt at 2.81 Å [cuboctahedron]", "Pd": "2 Ni at 2.58 Å, 5 Fe (3 at 2.60, 1 at 2.66 and 1 at 2.84 Å), 3 Pt (2 at 2.75 and 1 at 2.77 Å) and 2 Pd at 2.76 Å [cuboctahedron]", "Pt": "7 Fe at 2.62 to 2.71 Å, 1 Pt at 2.66 Å, 3 Pd (2 at 2.75 and 1 at 2.77 Å) and 1 Ni at 2.81 Å [cuboctahedron]"}, "shortest_distances_of_other_pairs_Å": {"Ni–Ni": 3.6}, "lowest_mixture_of_other_formulas": [{"formula": "Fe2NiPt", "space_group": "P4/mmm", "share_of_atoms": 0.444, "formation_energy_eV_per_atom": -0.246, "structure_is_from": "Alexandria"}, {"formula": "FePd2", "space_group": "I4/mmm", "share_of_atoms": 0.333, "formation_energy_eV_per_atom": -0.161, "structure_is_from": "Alexandria"}, {"formula": "FePt", "space_group": "P4/mmm", "share_of_atoms": 0.222, "formation_energy_eV_per_atom": -0.341, "structure_is_from": "the Materials Project"}], "energy_above_that_mixture_meV_per_atom": 65}, "structure": {"cell": {"a": 11.538, "b": 3.6, "c": 6.17, "beta": 108.66}, "sites": [["Fe", "4i", 0.2221, 0, 0.3309], ["Fe", "4i", 0.4461, 0, 0.679], ["Ni", "2a", 0, 0, 0], ["Pd", "4i", 0.3386, 0, 0.9899], ["Pt", "4i", 0.1106, 0, 0.6558]], "relaxed_in": "r²SCAN", "before_relaxation": {"source": "a calculated one from the Alexandria database", "space_group": "C2/m", "cell": {"a": 11.496, "b": 3.688, "c": 6.118, "beta": 108.35}, "sites": [["Fe", "4i", 0.2216, 0, 0.3338], ["Fe", "4i", 0.4452, 0, 0.6739], ["Ni", "2a", 0, 0, 0], ["Pd", "4i", 0.3384, 0, 0.9897], ["Pt", "4i", 0.1107, 0, 0.657]]}}, "notes_on_the_results": {"notes": ["The formation energy is relative to ferromagnetic bcc Fe, ferromagnetic fcc Ni, fcc Pd (ferromagnetic in r²SCAN, unlike the real metal; the moments lower that metal by about 10 meV per Pd atom) and fcc Pt."]}, "run_times": {"relaxation_and_ground_state": ["The learned potential PET-OMat, first guess at the structure, which DFT may not use (9 atoms): 9 s on 4 vCPUs (Intel Xeon).", "r²SCAN single point, 2 runs (9 atoms): 16 s (80 k-points, spin-polarised) and 19 s (432 k-points, light settings) on 4 vCPUs (AMD EPYC).", "r²SCAN single point, 30 runs (spin-polarised): from 13 s (9 atoms, 432 k-points, light settings) to 53 s (18 atoms, 240 k-points, light settings) on 16 vCPUs (AMD EPYC), summing to 12 min.", "r²SCAN relaxation, 3 runs (spin-polarised): from 27 s (9 atoms, 360 k-points, 6 steps) to 94 s (18 atoms, 180 k-points, 9 steps) on 16 vCPUs, summing to 2.5 min.", "r²SCAN single point with band energies, 2 runs (9 atoms, 784 k-points, spin-polarised): 33 s (bands at 232 k-points) and 37 s (bands at 233 k-points) on 16 vCPUs (AMD EPYC).", "r²SCAN single point with density of states (9 atoms, 225 k-points, 1,800-point k-mesh for the density of states, spin-polarised): 23 s on 16 vCPUs (Intel Xeon).", "r²SCAN+SOC single point with density of states (9 atoms, 225 k-points, 1,800-point k-mesh for the density of states): 81 s on 16 vCPUs (AMD EPYC).", "Together these used 4.8 vCPU-hours."]}}